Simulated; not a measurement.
{"formula": "La2Pd5Ga", "space_group": "I4mm", "property": "orbital make-up of the electronic states", "method": {"name": "r²SCAN, with Löwdin's projections of the states", "program": "our DFT code", "known_error": "In our tests on 61 crystals, our DFT code and VASP agreed within 0.05 eV on a centre and 1 point on a share nine times in ten, but another choice of orbitals often changes a share by 10 to 60% of itself, and typically moves a centre by 0.1 eV, or by 0.3 for an early metal's d and 0.7 for a metal's p."}, "notes": ["Our DFT code projects the states on free atoms' orbitals, made orthogonal by Löwdin's method, and our own script averages over energy, so counts and shares are approximate.", "A shell's centre is the mean energy of the middle 80% of its filled states, over all its element's atoms, and its marks are the means around their 10% and 90% points. Its count includes its share of the bonds, so a formally empty shell has one too.", "Energies are from the Fermi level, and states are counted down to −12 eV, or −17 for La 5d, Ga 4s and Ga 4p. A shell may have gaps between its marks, so its centre is a mean and needn't be a level. Weight in a distant band can pull a mark far out, and the centre too.", "Densities of states are of both spins, and are converged to about 5%, except beside narrow peaks and in dips. Those at the Fermi level are averaged over about 0.1 eV, so beside a steep edge they take in its tail.", "The rest of the states lies in shells that aren't named, such as most elements' outer s, or in no orbital, as between the atoms. Most metals' empty p shells aren't projected on, so their neighbours' counts and shares take in part of that weight.", "The d shell of La is wide enough to take in part of the neighbours' states, so its weight in the filled states and at the Fermi level can be too high.", "The f shell of La is empty in the free atom, so its count is mixed in from other states, and its weight in the filled states and at the Fermi level depends much on the projection."], "values": {"filled_shells": {"La 5d": {"electrons_per_atom": 1.9, "centre_eV": -3.07, "lower_mark_eV": -4.9, "upper_mark_eV": -0.7}, "La 4f": {"electrons_per_atom": 0.2, "centre_eV": -2.62, "lower_mark_eV": -4.2, "upper_mark_eV": -0.3}, "Pd 4d": {"electrons_per_atom": 9.3, "centre_eV": -3.3, "lower_mark_eV": -4.6, "upper_mark_eV": -2.1}, "Ga 4s": {"electrons_per_atom": 1.2, "centre_eV": -7.07, "lower_mark_eV": -7.8, "upper_mark_eV": -2.8}, "Ga 4p": {"electrons_per_atom": 2.2, "centre_eV": -2.59, "lower_mark_eV": -4.9, "upper_mark_eV": -0.2}}, "states_at_the_fermi_level_per_eV_per_atom": 0.3, "mean_states_per_eV_per_atom_in_ranges_from_the_fermi_level": {"−1.5 to 0 eV": 0.34, "−0.3 to 0 eV": 0.54, "0 to 0.3 eV": 0.28, "0 to 1.5 eV": 0.59}, "shares_at_the_fermi_level_percent": {"Pd 4d": 30, "Ga 4p": 27, "La 5d": 18, "La 4f": 4, "Ga 4s": 1, "the rest": 19}, "states_at_the_fermi_level_per_eV_per_atom_of_its_element": {"La 5d": 0.22, "La 4f": 0.044, "Pd 4d": 0.15, "Ga 4s": 0.036, "Ga 4p": 0.66}}, "structure": {"cell": {"a": 6.242, "c": 8.46}, "sites": [["La", "4b", 0, 0.5, 0], ["Pd", "2a", 0, 0, 0.0214], ["Pd", "8c", 0.2222, 0.2222, 0.2555], ["Ga", "2a", 0, 0, 0.7249]], "relaxed_in": "r²SCAN", "starting_structure": "a calculated one from the Alexandria database"}, "ground_state": {"method": "r²SCAN", "program": "our DFT code", "energy_above_hull_meV_per_atom": 90, "magnetic_order": "none"}, "notes_on_the_results": {"notes": ["Within 1.5 eV of the Fermi level the density of states, per eV and atom and averaged over about 0.1 eV, is highest (1.04) at the upper end of that range. Within 1.5 eV of the Fermi level it is lowest (0.22) at −0.55 eV."]}, "run_times": {"this_property": ["Our DFT code, r²SCAN single point with density of states (8 atoms, 8×8×8 k-mesh, 15×15×15 k-mesh for the density of states): 48 s on 16 vCPUs (Intel Xeon)."]}}